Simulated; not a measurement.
{"formula": "TbMoO4Cl", "space_group": "C2/m", "property": "phonon spectrum", "method": {"name": "harmonic phonons by finite displacements in r²SCAN", "program": "Our DFT code for the forces and phonopy 4.13 for the interpolation, with our own scripts for the force constants and sums", "known_error": "In our tests of r²SCAN on insulators without moments, the highest optical frequency at Γ, without any longitudinal shift, was typically 1.3% from the measured one (91 crystals) and the entropy at 298 K 1.2% (62), with nine in ten within about 6 and 4%, but one soft polar mode was 30% too low."}, "notes": ["The force constants are from frozen waves at 6 distinct wavevectors, on a superlattice that is at least 12 Å across.", "The LO–TO splitting is from Born charges and ε∞ found by perturbation theory in our DFT code with r²SCAN.", "The optical frequencies at Γ are without the shift of the longitudinal modes.", "The sums over the modes are given whether or not the crystal survives to each temperature, and leave out anharmonicity and thermal expansion.", "The sums also lack the part of the 4f electrons that are held in the core.", "An instability between the calculated wavevectors could be missed, as could a weak one to a uniform strain.", "The Debye temperature is that of a Debye spectrum with the same mean frequency, and can lie far from the usual one, which rests on the sound waves.", "Wavevectors q are in the reciprocal axes of the conventional cell.", "Our tests of these vibrations against measurement had no crystal with a partly filled 4f shell in the core.", "The remaining notes are on the crystal's structure and ground state.", "Tb is calculated as trivalent, with its 4f electrons held in the core, so their moment and levels are left out. Its PAW file is pslibrary's, regenerated with an added f projector that was set by agreement with VASP.", "Tb's filled 4f level can really lie above the anions' bands, and narrow the gap greatly.", "The gap in r²SCAN is usually too narrow, unless a real 4f level lies inside it."], "caution": "Some of these results are doubtful; see the notes after them.", "values": {"has_imaginary_modes": false, "highest_frequency_cm-1": 1002, "optical_frequencies_at_gamma_cm-1": [55, 73, 88, 91, 105, 112, 120, 127, 133, 146, 158, 164, 181, 181, 182, 215, 220, 224, 224, 234, 237, 268, 287, 294, 308, 325, 335, 339, 359, 399, 402, 770, 818, 825, 840, 870, 910, 962, 969], "highest_longitudinal_frequency_at_gamma_cm-1": 1001, "frequencies_at_zone_boundary_cm-1": {"q = (0, 0, 1/2)": [34, 55, 56, 72, 79, 84, 93, 109, 113, 119, 136, 153, 155, 160, 170, 170, 177, 179, 192, 217, 229, 229, 239, 242, 282, 282, 310, 318, 318, 335, 348, 354, 399, 412, 771, 817, 832, 842, 864, 951, 973, 999], "q = (1, 0, 0)": [34, 44, 60, 63, 74, 85, 98, 105, 112, 122, 144, 144, 152, 157, 159, 171, 182, 202, 216, 220, 223, 238, 241, 244, 273, 283, 286, 309, 316, 335, 337, 360, 390, 429, 770, 819, 860, 862, 879, 938, 964, 966], "q = (1/2, 1/2, 0)": [51, 52, 68, 77, 84, 99, 105, 109, 118, 125, 135, 142, 152, 158, 170, 172, 181, 185, 199, 213, 223, 243, 245, 246, 289, 290, 296, 298, 318, 322, 346, 359, 392, 409, 806, 831, 844, 853, 866, 947, 966, 967], "q = (1, 0, 1/2)": [52, 54, 74, 76, 93, 95, 100, 104, 122, 122, 133, 144, 153, 164, 170, 184, 184, 190, 200, 216, 220, 224, 228, 244, 281, 298, 301, 310, 315, 315, 358, 365, 389, 414, 771, 814, 817, 855, 918, 925, 965, 981], "q = (1/2, 1/2, 1/2)": [61, 73, 81, 82, 94, 96, 105, 106, 125, 128, 129, 147, 158, 164, 166, 180, 183, 185, 199, 202, 215, 224, 243, 243, 288, 292, 303, 308, 324, 331, 351, 360, 389, 402, 796, 800, 834, 855, 901, 929, 966, 983]}, "dispersion_cm-1": {"(ζ, 0, 0)": {"ζ = 0": [0, 0, 0, 55, 73, 88, 91, 105, 112, 120, 127, 134, 146, 164, 181, 181, 181, 195, 215, 223, 224, 234, 237, 251, 268, 294, 294, 308, 325, 335, 345, 359, 399, 402, 770, 818, 840, 854, 870, 955, 969, 983], "ζ = 1/2*": [14, 42, 58, 74, 76, 85, 94, 104, 106, 121, 133, 144, 147, 152, 166, 181, 189, 194, 195, 221, 229, 237, 239, 256, 270, 288, 290, 314, 319, 336, 340, 359, 391, 418, 770, 818, 848, 862, 870, 953, 963, 973], "ζ = 1": [34, 44, 60, 63, 74, 85, 98, 105, 112, 122, 144, 144, 152, 157, 159, 171, 182, 202, 216, 220, 223, 238, 241, 244, 273, 283, 286, 309, 316, 335, 337, 360, 390, 429, 770, 819, 860, 862, 879, 938, 964, 966]}, "(0, ζ, 0)": {"ζ = 0": [0, 0, 0, 55, 77, 88, 91, 105, 112, 120, 128, 133, 158, 164, 174, 181, 181, 182, 215, 220, 223, 224, 237, 249, 273, 287, 294, 308, 326, 335, 339, 359, 399, 402, 818, 825, 840, 870, 887, 910, 962, 969], "ζ = 1/2*": [38, 41, 69, 74, 85, 96, 106, 108, 118, 124, 137, 140, 156, 162, 166, 174, 181, 192, 208, 209, 227, 234, 238, 248, 283, 290, 291, 303, 319, 330, 339, 359, 393, 410, 803, 832, 843, 865, 887, 926, 961, 967], "ζ = 1": [34, 44, 60, 63, 74, 85, 98, 105, 112, 122, 144, 144, 152, 157, 159, 171, 182, 202, 216, 220, 223, 238, 241, 244, 273, 283, 286, 309, 316, 335, 337, 360, 390, 429, 770, 819, 860, 862, 879, 938, 964, 966]}, "(0, 0, ζ)": {"ζ = 0": [0, 0, 0, 55, 73, 88, 91, 105, 112, 120, 127, 140, 146, 158, 164, 181, 181, 205, 215, 223, 223, 234, 237, 247, 268, 294, 295, 308, 325, 335, 341, 359, 399, 415, 770, 818, 833, 840, 870, 956, 969, 1000], "ζ = 1/4*": [21, 34, 56, 65, 72, 84, 94, 101, 108, 115, 134, 153, 155, 157, 164, 174, 179, 195, 205, 216, 227, 235, 236, 246, 271, 294, 299, 319, 322, 336, 337, 359, 399, 413, 770, 818, 832, 841, 867, 954, 971, 1000], "ζ = 1/2": [34, 55, 56, 72, 79, 84, 93, 109, 113, 119, 136, 153, 155, 160, 170, 170, 177, 179, 192, 217, 229, 229, 239, 242, 282, 282, 310, 318, 318, 335, 348, 354, 399, 412, 771, 817, 832, 842, 864, 951, 973, 999]}}, "density_of_states": {"bin_width_cm-1": 100, "percent_of_modes": [15, 29, 20, 15, 2, 0, 0, 2, 9, 8, 0]}, "mean_frequency_cm-1": 332, "mean_frequency_by_element_cm-1": {"Tb": 127, "Mo": 305, "O": 431, "Cl": 165}, "debye_temperature_of_the_mean_frequency_K": 636, "widest_gap_cm-1": 341, "branch_groups": [{"branches": 24, "range_cm-1": [0, 257], "kinetic_energy_percent": {"O": 34, "Tb": 25, "Cl": 24, "Mo": 17}}, {"branches": 8, "range_cm-1": [267, 366], "kinetic_energy_percent": {"O": 90}}, {"branches": 2, "range_cm-1": [388, 429], "kinetic_energy_percent": {"O": 84, "Mo": 13}}, {"branches": 8, "range_cm-1": [770, 1002], "kinetic_energy_percent": {"O": 86, "Mo": 14}}], "zero_point_energy_meV_per_atom": 61.7, "vibrational_free_energy_meV_per_atom": {"50 K": 61, "100 K": 59, "200 K": 45, "298 K": 23, "600 K": -81, "1000 K": -275}, "vibrational_entropy_J_per_K_mol_atoms": {"50 K": 2.6, "100 K": 8.0, "200 K": 17.8, "298 K": 25.1, "600 K": 40.2, "1000 K": 52.3}, "isochoric_heat_capacity_J_per_K_mol_atoms": {"50 K": 4.9, "100 K": 11.0, "200 K": 17.0, "298 K": 19.7, "600 K": 23.0, "1000 K": 24.2}, "isochoric_specific_heat_at_298_K_J_per_g_K": 0.388, "mean_on_site_force_constant_N_per_m": {"Tb": 188, "Mo": 973, "O": 262, "Cl": 68}, "rms_displacement_along_one_axis_at_298_K_Å": null, "rms_displacement_along_one_axis_at_0_K_Å": null, "rms_displacement_by_axis_at_298_K_Å": null}, "structure": {"cell": {"a": 10.259, "b": 7.26, "c": 6.842, "beta": 107.14}, "sites": [["Tb", "4i", 0.2229, 0, 0.1109], ["Mo", "4i", 0.3626, 0, 0.7317], ["O", "4i", 0.2951, 0, 0.4667], ["O", "4i", 0.4592, 0, 0.2017], ["O", "8j", 0.199, 0.3114, 0.1525], ["Cl", "4i", 0.0095, 0, 0.7632]], "relaxed_in": "r²SCAN", "starting_structure": "a calculated one from the Materials Project"}, "ground_state": {"method": "r²SCAN", "program": "our DFT code", "energy_above_hull_meV_per_atom": 0, "magnetic_order_without_4f_moments": "none"}, "notes_on_the_results": {"notes": ["No mode is imaginary at the wavevectors that were calculated. Between them the interpolation dips to 6i cm⁻¹ in a few modes, which is probably its own error.", "The zone's boundary is listed only where a wave doubles the cell. The softest mode there has 43% of its kinetic energy on Tb, 22% on Cl, 21% on Mo and 15% on O, and moves the atoms mostly along b. Cl moves furthest.", "The displacements are unsettled and may be far off, and the sums at 50 to 200 K are less sure than the rest, since they rest on the longest waves, which the interpolation makes too soft.", "The dispersion's lines are in the reciprocal axes of the conventional cell, and run from Γ up to the wave that doubles the primitive cell. A point with * is interpolated, which is least sure for the lowest branches, and can make a real mode imaginary. At ζ = 0 the longitudinal modes have their shift for that direction. Here the interpolation may well make the lowest modes too soft."]}, "run_times": {"this_property": ["Our DFT code, r²SCAN single point, 27 runs (14 atoms, 72 k-points): 16 to 28 s each on 4 vCPUs (AMD EPYC), summing to 11 min.", "Our DFT code, r²SCAN single point, 81 runs (28 atoms, 36 k-points): 13 to 29 s each on 16 vCPUs (AMD EPYC), summing to 25 min.", "Our DFT code, r²SCAN DFPT permittivity and Born charges with their ground state (14 atoms, 48 k-points): 78 s on 16 vCPUs (AMD EPYC).", "phonopy, phonon spectrum and thermal properties from given force constants (14 atoms): 4 s on 4 vCPUs (AMD EPYC).", "phonopy, phonon density of states from given force constants (14 atoms): 3 s on 4 vCPUs (AMD EPYC).", "phonopy, phonon dispersion from given force constants (14 atoms): 2 s on 4 vCPUs (AMD EPYC).", "Together these used 7.6 vCPU-hours."]}}